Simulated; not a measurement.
{"formula": "Li6CuB4O10", "space_group": "P-1", "property": "refractive index and optical absorption", "method": {"name": "r²SCAN by independent particles, moved to HSE06's gap, without excitons, local fields, phonons or spin–orbit coupling", "program": "dft", "known_error": "We have no test on magnets, and in our tests on 54 other crystals with direct gaps over 1.2 eV, it missed the refractive index measured below the gap by 3% on average."}, "notes": ["The onsets share the error of HSE06's gap. In our tests on nine magnetic oxides of copper, HSE06's gap was always wider than the measured one, by 1.4 eV on average.", "Coordinates of k are in the reciprocal axes of the conventional cell.", "The remaining notes are on the crystal's structure and ground state.", "r²SCAN can choose the wrong magnetic order, or give one to a crystal that really has none."], "caution": "Some of these results are doubtful; see the notes after them.", "values": {"refractive_index_at_long_wavelengths": 1.58, "electronic_permittivity": 2.49, "refractive_index_at_589_nm": 1.59, "refractive_index_at_589_nm_by_polarisation": {"at 21° from a": 1.51, "at 26° from b": 1.61, "at 15° from c": 1.64}, "birefringence_at_long_wavelengths": 0.129, "birefringence_at_589_nm": 0.138, "abbe_number": 63, "onset_of_direct_absorption_at_1_per_μm_eV": 5.97, "onset_above_band_gap_eV": 1.67, "onset_of_direct_absorption_at_10_per_μm_eV": 6.08, "direct_absorption_at_589_nm_per_μm": 0, "efficiency_of_an_ideal_solar_cell_0.5_μm_thick_by_direct_absorption_percent": 0.0}, "structure": {"cell": {"a": 3.285, "b": 6.686, "c": 9.246, "alpha": 78.58, "beta": 90.11, "gamma": 86.31}, "sites": [["Li", "2i", 0.0285, 0.4798, 0.3555], ["Li", "2i", 0.4316, 0.7903, 0.531], ["Li", "2i", 0.4805, 0.6531, 0.1245], ["Cu", "1a", 0, 0, 0], ["B", "2i", 0.1275, 0.1483, 0.6852], ["B", "2i", 0.3769, 0.7771, 0.7886], ["O", "2i", 0.031, 0.2014, 0.816], ["O", "2i", 0.0561, 0.2806, 0.5546], ["O", "2i", 0.328, 0.959, 0.6761], ["O", "2i", 0.3225, 0.7851, 0.9311], ["O", "2i", 0.4707, 0.6066, 0.7326]], "relaxed_in": "r²SCAN", "starting_structure": "a calculated one from the Materials Project"}, "ground_state": {"method": "r²SCAN", "program": "dft", "energy_above_hull_meV_per_atom": 11, "magnetic_order": "ferromagnetic", "kind_of_order_is_decided_in_this_method": false}, "notes_on_the_results": {"notes": ["Every transition is moved up by 2.61 eV, which makes the least direct gap 4.94 eV, as in HSE06. The band gap in HSE06 is 4.30 eV, and without a phonon or the flip of a spin nothing is absorbed between the two.", "The transition across r²SCAN's least direct gap, at the zone-boundary point k = (0.5, 0.5, 0), is forbidden or nearly so: its Kane energy 2|p|²/m is under 0.01 eV. No transition at that point up to 3.0 eV higher has a mean Kane energy of 1 eV.", "Direct absorption that is under 1 per μm, but can still matter in a thick piece, begins at the least direct gap of 4.94 eV.", "Some polarisation reaches 1 per μm at 5.01 eV, but from 5.55 to 5.96 eV none does, and only at 8.43 eV do they all. The first polarisation lies at 19° from a and the last at 46° from c, 70° apart. In between, the strongest absorption falls back to 0.00 per μm, at 5.88 eV.", "Up to 12 eV, the mean ε₂, smoothed, has peaks of 2.0 at 6.3 eV, 0.41 at 8.5 eV and 3.2 at 11.6 eV.", "The shift exceeds the gap that it corrects, so the strength of the absorption near the edge is uncertain. Where that absorption is strong, the index is uncertain too, even at long wavelengths. In a magnet one shift for all transitions is crude, and those within an ion's own shell, which colour many such crystals, are missing. Local fields, which are strong in a molecule or a molecular ion, would lower the index most along its bonds, and can halve the birefringence.", "A weaker band lies below the main absorption, and the onset at 1 per μm may be either's.", "The remaining notes are on the crystal's structure and ground state.", "The magnetic order is undecided, since the lowest states are too close to rank with confidence.", "Without a U, the gap in r²SCAN of a compound with moments on an open d shell can be several times too narrow."]}, "run_times": {"this_property": ["HSE06 single point with band energies (21 atoms, 36 k-points, bands at 10 k-points, spin-polarised): 43 s on 16 vCPUs (AMD EPYC).", "r²SCAN single point with independent-particle optics, 2 runs (21 atoms, 240 k-points, spin-polarised): 56 s (1 k-point for the optics, 28 empty bands) and 9.6 min (50 empty bands) on 16 vCPUs (AMD EPYC).", "Together these used 3.0 vCPU-hours."]}}